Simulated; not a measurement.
{"formula": "Ti2Be17", "space_group": "R-3m", "property": "optical response and colour of a metal", "method": {"name": "r²SCAN", "program": "dft", "known_error": "In our tests on 21 metals, its reflectance near 633 nm missed the measured one by 4 percentage points in the median, but by 19 to 28 in copper, TiN and AuAl₂, and in an earlier test by 38 in VN."}, "notes": ["The spectrum is that of independent particles, without local fields or spin–orbit coupling. The free electrons' damping isn't calculated, but taken as 0.1 eV. The transitions between bands are smeared by 0.1 eV, and their lifetimes, which would smooth peaks and dips, are left out.", "A reflectance is a flat surface's at normal incidence, and the colour is that of its mirror reflection in daylight. They and ε are means over polarisations. The film is free-standing and has that mean ε, and the sunlight is AM1.5G. The sphere is far smaller than the wavelength, and a value for a range is a mean over photon energy.", "The lowest plasmon is taken as the first energy at which ε₁ rises through zero with an ε₂ under 2, or under 5 if that zero is sharp. The strongest peak of energy loss can lie far higher. Over 8 eV ε₁ often grazes zero, so the plasmon can be many eV wide, and another zero could have counted. Its energy hasn't been tested against measurement."], "structure": {"cell": {"a": 7.332, "c": 10.73}, "sites": [["Ti", "6c", 0, 0, 0.3362], ["Be", "6c", 0, 0, 0.0988], ["Be", "9d", 0.5, 0, 0.5], ["Be", "18f", 0.2951, 0, 0], ["Be", "18h", 0.1645, 0.8355, 0.4889]], "relaxed_in": "r²SCAN", "starting_structure": "a calculated one from the Materials Project"}, "values": {"unscreened_plasma_energy_of_free_electrons_eV": 3.93, "polarisation_of_plasmon_and_onset": "none, as they are those of the mean ε", "lowest_plasmon_eV": 19.41, "interband_onset_eV": null, "reflectance_percent": {"450 nm": 48, "550 nm": 50, "633 nm": 52, "650 nm": 53}, "permittivity_at_633_nm": {"ε1": -0.07, "ε2": 18}, "interband_ε2": {"0.5 eV": 57, "0.75 eV": 36, "1 eV": 34, "1.25 eV": 30, "1.5 eV": 22, "2 eV": 17, "3 eV": 13, "5 eV": 10}, "plasmonic_quality_−ε1/ε2_at_633_nm": 0.0, "colour_CIELAB": {"L*": 76, "a*": 0, "b*": 2, "C*": 2}, "sunlight_absorbed_by_an_opaque_piece_percent": 44, "daylight_through_a_10_nm_film_percent": 26, "width_of_hyperbolic_range_eV": 0.0, "absorption_of_a_small_sphere_in_water_um2_per_um3": {"400 to 700 nm": 16, "700 to 1350 nm": 5.6}, "mean_interband_ε2_from_800_to_2500_nm": 34}, "ground_state": {"method": "r²SCAN", "program": "dft", "energy_above_hull_meV_per_atom": 0, "magnetic_order": "none"}, "notes_on_the_results": {"notes": ["The mean ε₁ first rises through zero at 1.97 eV, but with an ε₂ of 18 that is too damped to count as a plasmon. The lowest zero that is sharp, or has little loss, is the plasmon at 19.41 eV.", "Up to 8 eV, the mean ε₂ of the transitions between bands has a local peak of 13 at 4.4 eV. It is already over 1 at 0.3 eV, the lowest energy that is looked at, so no onset is given. A clear window, in which it stays under 1 just above the plasmon, is looked for only where the plasmon lies under 5 eV.", "At 633 nm, by axis, ε is 0.77 + 18i across c and −1.8 + 17i along c. Depending on the polarisation, it reflects 51% across c and 53% along c, a contrast of 2 points.", "The absorption of a small sphere of it in water has no strong, clear peak between 0.5 and 5 eV, but rises to 51 μm² per μm³ by 5 eV. The sphere's plasmon needs ε₁ near −3.5 and a small ε₂.", "From 1.67 eV to 2.13 eV, ε₁ is negative for one polarisation and positive for another, and that is the widest of several such stretches. But to count as hyperbolic it has to be larger in size than ε₂ in both, and no such range is 0.05 eV wide. Within that stretch it comes nearest at 2.03 eV, where ε is 1.4 + 17i across c and −1.3 + 16i along c."]}, "run_times": {"this_property": ["r²SCAN single point with independent-particle optics (19 atoms, 400 k-points, 69 empty bands): 38 min on 4 vCPUs (AMD EPYC)."]}}